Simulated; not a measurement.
{"formula": "La3Au4In2", "space_group": "C2/m", "property": "optical response and colour of a metal", "method": {"name": "r²SCAN", "program": "dft", "known_error": "In our tests on 21 metals, its reflectance near 633 nm missed the measured one by 4 percentage points in the median, but by 19 to 28 in copper, TiN and AuAl₂, and in an earlier test by 38 in VN."}, "notes": ["The spectrum is that of independent particles, without local fields or spin–orbit coupling. The free electrons' damping isn't calculated, but taken as 0.1 eV. The transitions between bands are smeared by 0.1 eV, and their lifetimes, which would smooth peaks and dips, are left out.", "A reflectance is a flat surface's at normal incidence, and the colour is that of its mirror reflection in daylight. They and ε are means over polarisations. The film is free-standing and has that mean ε, and the sunlight is AM1.5G. The sphere is far smaller than the wavelength, and a value for a range is a mean over photon energy.", "r²SCAN puts the filled d bands of Au too high, so any transitions from them begin too low, in a true metal by some tenths of an eV. r²SCAN misplaces the f levels of La, so the transitions from or to them are unreliable.", "The lowest plasmon is taken as the first energy at which ε₁ rises through zero with an ε₂ under 2, or under 5 if that zero is sharp. The strongest peak of energy loss can lie far higher. Over 8 eV ε₁ often grazes zero, so the plasmon can be many eV wide, and another zero could have counted. Its energy hasn't been tested against measurement."], "values": {"unscreened_plasma_energy_of_free_electrons_eV": 3.46, "least_unscreened_plasma_energy_over_polarisations_eV": 3.04, "polarisation_of_plasmon_and_onset": "in the direction in which the crystal conducts best", "lowest_plasmon_eV": 11.87, "interband_onset_eV": null, "reflectance_percent": {"450 nm": 45, "550 nm": 54, "633 nm": 58, "650 nm": 58}, "permittivity_at_633_nm": {"ε1": -5.6, "ε2": 15}, "interband_ε2": {"0.5 eV": 68, "0.75 eV": 51, "1 eV": 41, "1.25 eV": 28, "1.5 eV": 20, "2 eV": 14, "3 eV": 8.0, "5 eV": 7.5}, "plasmonic_quality_−ε1/ε2_at_633_nm": 0.37, "colour_CIELAB": {"L*": 78, "a*": 0, "b*": 8, "C*": 8}, "sunlight_absorbed_by_an_opaque_piece_percent": 40, "daylight_through_a_10_nm_film_percent": 33, "width_of_hyperbolic_range_eV": 0.0, "absorption_of_a_small_sphere_in_water_um2_per_um3": {"400 to 700 nm": 24, "700 to 1350 nm": 5.7}, "mean_interband_ε2_from_800_to_2500_nm": 40}, "structure": {"cell": {"a": 11.553, "b": 4.753, "c": 9.146, "beta": 115.5}, "sites": [["La", "2a", 0, 0, 0], ["La", "4i", 0.3572, 0, 0.3113], ["Au", "4i", 0.0782, 0, 0.4102], ["Au", "4i", 0.2806, 0, 0.9386], ["In", "4i", 0.3477, 0, 0.6794]], "relaxed_in": "r²SCAN", "starting_structure": "a calculated one from the Alexandria database"}, "ground_state": {"method": "r²SCAN", "program": "dft", "energy_above_hull_meV_per_atom": 22, "magnetic_order": "none"}, "notes_on_the_results": {"notes": ["The free electrons' plasma energy is 3.46 eV (4.0 along b, 3.3 at 16° from a and 3.0 at 41° from c). The plasmon is given for light polarised in the direction in which the crystal conducts best. That polarisation's ε₁ first rises through zero at 2.98 eV, but with an ε₂ of 7.8 that is too damped to count as a plasmon. The lowest zero that is sharp, or has little loss, is the plasmon at 11.87 eV.", "Up to 8 eV, the mean ε₂ of the transitions between bands has a local peak of 9.0 at 4.3 eV. For light polarised in the direction in which the crystal conducts best, the ε₂ of the transitions between bands is already over 1 at 0.3 eV, the lowest energy that is looked at, so no onset is given. A clear window, in which it stays under 1 just above the plasmon, is looked for only where the plasmon lies under 5 eV.", "At 633 nm, by axis, ε is −9.5 + 17i perpendicular to the ab plane, −4.3 + 13i along a and −3.0 + 16i along b. Depending on the polarisation, the reflectance runs from 54 to 64%, a contrast of 10 points.", "The absorption of a small sphere of it in water has no strong, clear peak between 0.5 and 5 eV, but rises to 64 μm² per μm³ by 5 eV. The sphere's plasmon needs ε₁ near −3.5 and a small ε₂.", "From 2.99 eV to 3.37 eV, ε₁ is negative for one polarisation and positive for another, and that is the widest of several such stretches. But to count as hyperbolic it has to be larger in size than ε₂ in both, and no such range is 0.05 eV wide. Within that stretch it comes nearest at 3.26 eV, where ε is −0.83 + 7.1i at 20° from c and 0.87 + 7.5i along b."]}, "run_times": {"this_property": ["r²SCAN single point with independent-particle optics (9 atoms, 288 k-points, 168 bands, k·p interpolation between the k-points): 3.5 min on 4 vCPUs (AMD EPYC)."]}}